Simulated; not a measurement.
{"formula": "Sr2InO3Br", "space_group": "P4/nmm", "property": "relaxed structure and formation energy", "method": {"name": "r²SCAN+rVV10", "program": "dft", "known_error": "On layered crystals in our tests, it missed measured formation enthalpies by 0.08 eV per atom and volumes by 1.9% on average. Its competing phases and elements may have used any of our builds. Put on one zero, their energies agreed within 0.13 meV per atom in nine of ten, but about one magnetic run in fifty ended in another state."}, "notes": ["A learned potential took the relaxation's first steps, and DFT finished it. No distortion of lower symmetry was looked for, except any that an order of spins or orbitals brings, so the crystal may be unstable against one.", "The hull is built from a list of measured and predicted phases of these elements, in the same method. Most of those were relaxed by a learned potential and then loosely by DFT, which in a few left the potential's cell as it was.", "A label such as Sr1 counts that element's sites, in the structure's order.", "Our list of phases has no other structure of this formula, so none was compared.", "The gap in r²SCAN+rVV10 is typically 20 to 30% too narrow, by our tests."], "values": {"formation_energy_eV_per_atom": -2.536, "energy_above_hull_meV_per_atom": 25, "cohesive_energy_eV_per_atom": 4.9, "band_gap_eV": 2.82, "gap_is_direct": false, "least_direct_gap_eV": 3.54, "density_g_per_cm3": 5.49, "volume_Å3_per_atom": 18.06, "magnetic_order": "none", "dimensions_of_bonding": 3, "is_polar": false, "nearest_neighbours_Å": {"In–O": 2.07, "Sr–O": 2.34, "In–Br": 3.19}, "neighbours": {"Sr1": "9 O (1 at 2.34, 4 at 2.93 and 4 at 2.95 Å)", "Sr2": "4 O at 2.58 Å, 5 Br (4 at 3.19 and 1 at 3.56 Å) and 4 In at 3.49 Å", "In": "5 O (1 at 2.07 and 4 at 2.10 Å) and 1 Br at 3.19 Å [InO₅ square pyramid]", "O1": "1 In at 2.07 Å and 5 Sr (1 at 2.34 and 4 at 2.95 Å)", "O2": "2 In at 2.10 Å (160° apart) and 4 Sr (2 at 2.58 and 2 at 2.93 Å)", "Br": "1 In at 3.19 Å and 5 Sr (4 at 3.19 and 1 at 3.56 Å)"}, "shortest_distances_of_other_pairs_Å": {"Sr–In": 3.39, "Sr–Sr": 3.63}, "lowest_mixture_of_other_formulas": [{"formula": "SrIn2O4", "space_group": "Pnma", "share_of_atoms": 0.5, "formation_energy_eV_per_atom": -2.313, "structure_is_from": "the Materials Project"}, {"formula": "Sr4OBr6", "space_group": "P6_3mc", "share_of_atoms": 0.262, "formation_energy_eV_per_atom": -2.597, "structure_is_from": "the Materials Project"}, {"formula": "SrO", "space_group": "Fm-3m", "share_of_atoms": 0.238, "formation_energy_eV_per_atom": -3.043, "structure_is_from": "the Materials Project"}], "energy_above_that_mixture_meV_per_atom": 25}, "structure": {"origin_choice": 2, "cell": {"a": 4.134, "c": 14.795}, "sites": [["Sr", "2c", 0.25, 0.25, 0.0911], ["Sr", "2c", 0.25, 0.25, 0.3364], ["In", "2c", 0.25, 0.25, 0.7928], ["O", "2c", 0.25, 0.25, 0.933], ["O", "4f", 0.75, 0.25, 0.2319], ["Br", "2c", 0.25, 0.25, 0.5773]], "relaxed_in": "r²SCAN+rVV10", "before_relaxation": {"source": "a calculated one, made by putting other elements into a structure from the Materials Project or the Crystallography Open Database and relaxing it with the learned potential PET-OMat", "space_group": "P4/nmm", "origin_choice": 2, "cell": {"a": 4.188, "c": 15.323}, "sites": [["Sr", "2c", 0.25, 0.25, 0.0883], ["Sr", "2c", 0.25, 0.25, 0.3295], ["In", "2c", 0.25, 0.25, 0.7972], ["O", "2c", 0.25, 0.25, 0.9346], ["O", "4f", 0.75, 0.25, 0.2278], ["Br", "2c", 0.25, 0.25, 0.5837]]}}, "notes_on_the_results": {"notes": ["Through its 9 O, Sr1 shares faces with 5 Sr and 4 In, edges with 4 Sr, and corners with 8 Sr and 1 In. Through its 4 O and 5 Br, Sr2 shares faces with 5 Sr and 4 In, edges with 4 Sr, and corners with 8 Sr and 1 In. Through its 5 O and 1 Br, In shares faces with 8 Sr, and corners with 2 Sr and 4 In (In–O–In 160°).", "The crystal's strongest bonds, judged by their lengths, formed layers before its relaxation, and now form a three-dimensional network. A bond that joins them, Sr–Br, has shortened from 3.90 to 3.56 Å.", "The formation energy is relative to fcc Sr (ferromagnetic in r²SCAN+rVV10, unlike the real metal; the moments lower that metal by about 8 meV per Sr atom), fcc In, O₂ molecules and solid Br₂.", "No moments survive from a start with parallel spins.", "The band gap is indirect, from A to Γ. The least direct gap lies at Γ."]}, "run_times": {"relaxation_and_ground_state": ["The learned potential PET-MAD, first guess at the structure, which DFT may not use (14 atoms): 13 s on 4 vCPUs (AMD EPYC).", "r²SCAN+rVV10 single point, 2 runs (14 atoms): 14 s (243 k-points) and 17 s (32 k-points, spin-polarised) on 4 vCPUs (Intel Xeon).", "r²SCAN+rVV10 relaxation (14 atoms, 32 k-points, 8 steps): 23 s on 4 vCPUs (Intel Xeon).", "r²SCAN+rVV10 single point with band energies (14 atoms, 32 k-points, bands at 43 k-points): 7 s on 16 vCPUs (Intel Xeon).", "r²SCAN+rVV10 single point with band energies (14 atoms, 32 k-points, bands at 13 k-points): 14 s on 4 vCPUs (Intel Xeon).", "Together these used 7.3 vCPU-minutes."]}}